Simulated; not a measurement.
{"material": "monolayer TiS₃ on ZrSiS", "family": "contacts to monolayer semiconductors", "design": {"channel": "TiS3", "contact": "ZrSiS", "face": null}, "system": "monolayer TiS₃ on ZrSiS", "channel": "TiS₃", "contact": "ZrSiS", "contact_structure": "ZrSiS type", "contact_face": "(001)", "method": "One unstrained sheet on a slab of the contact, relaxed in r²SCAN+rVV10 by our DFT code, with 0.1 eV of Gaussian smearing, from a structure that the learned potential PET-MAD had chosen and relaxed. The free sheet's HSE06 band edges, with spin–orbit shifts from r²SCAN in VASP, are placed by the electrostatic potential at the sheet's innermost atoms. The values are the cells' weighted mean.", "check_against_measurements": {"summary": "Against published spectra of 18 monolayers on clean conductors (such as those of Bruix et al.), hole barriers were 0.20 eV off (root mean square, and 0.64 at worst), and the change from one channel to another 0.13 eV off, while three monolayer transistors' electron barriers (Xing et al. and Liu et al.) were 0.16 to 0.63 eV under the calculated ones. The change from one contact to another is much less sure: in those spectra it was 0.23 eV off, no better than predicting no change (0.20), and in devices, mostly of thicker flakes that were calculated as one sheet, it was 0.34 eV off against 0.42, a gain that rests on one laboratory's series, with only 5 of 14 large calculated changes measured at half their size or more. One more measured contact gave no result, as its relaxation didn't settle. A later comparison, with one spectrum each of MoSSe, WSSe, PtTe₂, phosphorene, arsenene and PbI₂ (such as that of Sakano et al.), was worse: their hole barriers were 0.38 eV off (0.73 for phosphorene), and a change of channel 0.41 eV, against 0.73 for predicting none. Beyond those, only the dichalcogenides of Mo and W, PtSe₂, InSe and GaSe were compared. The other properties, the metallic compounds and most of the other contacts weren't.", "properties": {"electron barrier": {"bar": "missed, with an error of 0.23 eV in a change of contact in spectra, against 0.20 for predicting no change, though it met the bar in devices and, over all the spectra, for a change of channel", "least_change_taken_as_resolved": "0.45 eV"}, "hole barrier": {"bar": "missed, with an error of 0.23 eV in a change of contact in spectra, against 0.20 for predicting no change, though it met the bar in devices and, over all the spectra, for a change of channel", "least_change_taken_as_resolved": "0.45 eV"}}, "failed": {"a barrier's change between two contacts, against spectra": "an error in a change of 0.23 eV, against a bar of 0.40 and 0.20 for predicting no change, though it beat that against devices"}}, "limits": "This is an ideal, clean and static contact to an undoped sheet, unlike a metal that is evaporated straight onto one. The free sheet's edges are moved rigidly, which leaves out the contact's screening of the gap and the mixing of their states. Barriers read from transistors can be far lower. Only pure Fe, Co and Ni have spin, and no charge density wave is looked for, though a contact's free top layer can relax into one. The sheet can shift one thin slab's work function by up to about 0.3 eV.", "definitions": "The electron barrier is the sheet's conduction edge less the Fermi level, and the hole barrier the Fermi level less its valence edge. The spacing is between the two facing planes of atoms. The work of separation parts the two without letting either relax.", "free_sheet": {"structure": "ZrSe₃ type", "lattice_A": [3.401, 5.006], "ionisation_energy_eV": 5.817, "electron_affinity_eV": 4.702}, "values": {"electron_barrier_eV": 0.324, "hole_barrier_eV": 0.791, "work_function_of_slab_underside_eV": 4.843, "vacuum_level_change_on_adding_sheet_eV": 0.198, "rigid_work_of_separation_J_per_m2": 0.344, "spacing_between_outer_planes_A": 3.144}, "cells": [{"contact_thickness": "2 layers", "contact_strains": [0.0174, -0.0016], "area_A2": 51.08, "weight": 0.672, "values": {"electron_barrier_eV": 0.329, "hole_barrier_eV": 0.786, "work_function_of_slab_underside_eV": 4.856, "vacuum_level_change_on_adding_sheet_eV": 0.187, "rigid_work_of_separation_J_per_m2": 0.329, "spacing_between_outer_planes_A": 3.206}, "largest_force_eV_per_A": 0.008, "structure_from_learned_potential": {"cell_A": [[0.0, 5.006, 0.0], [-10.203, 0.0, 0.0], [0.0, 0.0, 37.319]], "symbols": ["Ti", "Ti", "S", "S", "S", "S", "S", "S", "Ti", "Ti", "S", "S", "S", "S", "S", "S", "Ti", "Ti", "S", "S", "S", "S", "S", "S", "S", "S", "S", "S", "Zr", "Zr", "Zr", "Zr", "Si", "Si", "Si", "Si", "Si", "Si", "Si", "Si", "Zr", "Zr", "Zr", "Zr", "S", "S", "S", "S", "S", "S", "S", "S", "Zr", "Zr", "Zr", "Zr", "Si", "Si", "Si", "Si", "Si", "Si", "Si", "Si", "Zr", "Zr", "Zr", "Zr", "S", "S", "S", "S"], "positions_A": [[-6.974, 3.776, 28.813], [-5.276, 6.265, 26.14], [-7.001, 5.308, 24.56], [-5.276, 4.784, 30.32], [-6.958, 7.339, 24.712], [-5.273, 7.758, 30.306], [-6.973, 6.27, 27.903], [-5.273, 3.777, 27.043], [-3.573, 3.777, 28.812], [-1.874, 6.294, 26.141], [-3.524, 5.282, 24.6], [-1.877, 4.796, 30.31], [-3.618, 7.315, 24.67], [-1.874, 7.77, 30.319], [-3.573, 6.276, 27.901], [-1.871, 3.78, 27.046], [-0.172, 3.78, 28.816], [1.527, 6.288, 26.142], [-0.173, 5.212, 24.736], [1.526, 4.793, 30.314], [-0.173, 7.24, 24.536], [1.53, 7.767, 30.317], [-0.171, 6.293, 27.905], [1.528, 3.779, 27.046], [-2.546, 2.504, 21.289], [0.002, -0.007, 21.279], [-7.657, 2.505, 21.285], [-5.103, -0.004, 21.293], [-2.549, 5.005, 20.345], [0.002, 2.499, 20.349], [-7.65, 5.006, 20.348], [-5.1, 2.502, 20.343], [-1.276, 1.252, 18.184], [-8.928, 3.754, 18.184], [-6.377, 1.252, 18.185], [-3.826, 3.755, 18.184], [-3.827, 1.25, 18.184], [-1.276, 3.752, 18.184], [-8.928, 1.25, 18.184], [-6.378, 3.753, 18.184], [-2.551, 2.503, 16.018], [0.0, 0.0, 16.018], [-7.652, 2.503, 16.018], [-5.102, 0.0, 16.018], [-2.551, 5.006, 15.138], [0.0, 2.503, 15.138], [-7.652, 5.006, 15.138], [-5.102, 2.503, 15.138], [-2.551, 2.503, 13.166], [0.0, 0.0, 13.166], [-7.652, 2.503, 13.166], [-5.102, 0.0, 13.166], [-2.551, 5.006, 12.286], [0.0, 2.503, 12.286], [-7.652, 5.006, 12.286], [-5.102, 2.503, 12.286], [-1.275, 1.252, 10.116], [-8.928, 3.754, 10.116], [-6.377, 1.252, 10.116], [-3.826, 3.754, 10.116], [-3.826, 1.252, 10.116], [-1.275, 3.754, 10.116], [-8.928, 1.252, 10.116], [-6.377, 3.754, 10.116], [-2.551, 2.503, 7.95], [0.0, 0.0, 7.95], [-7.652, 2.503, 7.95], [-5.102, 0.0, 7.95], [-2.551, 5.006, 7.0], [0.0, 2.503, 7.0], [-7.652, 5.006, 7.0], [-5.102, 2.503, 7.0]]}, "structure_after_dft": {"cell_A": [[0.0, 5.006, 0.0], [-10.203, 0.0, 0.0], [0.0, 0.0, 37.319]], "symbols": ["Ti", "Ti", "S", "S", "S", "S", "S", "S", "Ti", "Ti", "S", "S", "S", "S", "S", "S", "Ti", "Ti", "S", "S", "S", "S", "S", "S", "S", "S", "S", "S", "Zr", "Zr", "Zr", "Zr", "Si", "Si", "Si", "Si", "Si", "Si", "Si", "Si", "Zr", "Zr", "Zr", "Zr", "S", "S", "S", "S", "S", "S", "S", "S", "Zr", "Zr", "Zr", "Zr", "Si", "Si", "Si", "Si", "Si", "Si", "Si", "Si", "Zr", "Zr", "Zr", "Zr", "S", "S", "S", "S"], "positions_A": [[-6.973, 3.78, 28.713], [-5.272, 6.254, 26.052], [-7.011, 5.322, 24.448], [-5.271, 4.792, 30.222], [-6.944, 7.35, 24.64], [-5.272, 7.762, 30.204], [-6.972, 6.27, 27.818], [-5.272, 3.779, 26.941], [-3.571, 3.781, 28.713], [-1.871, 6.304, 26.051], [-3.52, 5.295, 24.498], [-1.87, 4.805, 30.208], [-3.615, 7.327, 24.594], [-1.873, 7.775, 30.22], [-3.572, 6.277, 27.818], [-1.871, 3.783, 26.942], [-0.17, 3.784, 28.714], [1.531, 6.293, 26.05], [-0.176, 5.203, 24.672], [1.53, 4.802, 30.211], [-0.16, 7.226, 24.41], [1.531, 7.772, 30.217], [-0.17, 6.305, 27.819], [1.53, 3.782, 26.942], [-2.546, 2.501, 21.342], [0.002, -0.002, 21.328], [-7.658, 2.503, 21.335], [-5.104, 0.002, 21.347], [-2.552, 5.006, 20.398], [-0.0, 2.5, 20.401], [-7.652, 5.007, 20.4], [-5.102, 2.503, 20.396], [-1.277, 1.25, 18.235], [-8.928, 3.754, 18.235], [-6.376, 1.252, 18.236], [-3.827, 3.754, 18.236], [-3.827, 1.252, 18.236], [-1.276, 3.754, 18.235], [-8.928, 1.251, 18.234], [-6.376, 3.754, 18.236], [-2.551, 2.503, 16.051], [0.0, 0.0, 16.051], [-7.652, 2.503, 16.051], [-5.102, 0.0, 16.051], [-2.551, 5.006, 15.185], [0.0, 2.503, 15.185], [-7.652, 5.006, 15.185], [-5.102, 2.503, 15.185], [-2.551, 2.503, 13.218], [0.0, 0.0, 13.218], [-7.652, 2.503, 13.218], [-5.102, 0.0, 13.218], [-2.551, 5.006, 12.353], [0.0, 2.503, 12.353], [-7.652, 5.006, 12.353], [-5.102, 2.503, 12.353], [-1.275, 1.252, 10.168], [-8.928, 3.754, 10.168], [-6.377, 1.252, 10.168], [-3.826, 3.754, 10.168], [-3.826, 1.252, 10.168], [-1.275, 3.754, 10.168], [-8.928, 1.252, 10.168], [-6.377, 3.754, 10.168], [-2.551, 2.503, 8.009], [0.0, 0.0, 8.009], [-7.652, 2.503, 8.009], [-5.102, 0.0, 8.009], [-2.551, 5.006, 7.043], [0.0, 2.503, 7.043], [-7.652, 5.006, 7.043], [-5.102, 2.503, 7.043]]}}, {"contact_thickness": "2 layers", "contact_strains": [0.0085, -0.0408], "area_A2": 85.13, "weight": 0.328, "values": {"electron_barrier_eV": 0.312, "hole_barrier_eV": 0.803, "work_function_of_slab_underside_eV": 4.815, "vacuum_level_change_on_adding_sheet_eV": 0.22, "rigid_work_of_separation_J_per_m2": 0.375, "spacing_between_outer_planes_A": 3.016}, "largest_force_eV_per_A": 0.008, "structure_from_learned_potential": {"cell_A": [[3.401, 0.0, 0.0], [0.0, 25.03, 0.0], [0.0, 0.0, 37.402]], "symbols": ["Ti", "Ti", "S", "S", "S", "S", "S", "S", "Ti", "Ti", "S", "S", "S", "S", "S", "S", "Ti", "Ti", "S", "S", "S", "S", "S", "S", "Ti", "Ti", "S", "S", "S", "S", "S", "S", "Ti", "Ti", "S", "S", "S", "S", "S", "S", "S", "S", "S", "S", "S", "S", "S", "Zr", "Zr", "Zr", "Zr", "Zr", "Zr", "Zr", "Si", "Si", "Si", "Si", "Si", "Si", "Si", "Si", "Si", "Si", "Si", "Si", "Si", "Si", "Zr", "Zr", "Zr", "Zr", "Zr", "Zr", "Zr", "S", "S", "S", "S", "S", "S", "S", "S", "S", "S", "S", "S", "S", "S", "Zr", "Zr", "Zr", "Zr", "Zr", "Zr", "Zr", "Si", "Si", "Si", "Si", "Si", "Si", "Si", "Si", "Si", "Si", "Si", "Si", "Si", "Si", "Zr", "Zr", "Zr", "Zr", "Zr", "Zr", "Zr", "S", "S", "S", "S", "S", "S", "S"], "positions_A": [[1.703, 22.844, 28.895], [3.401, 25.355, 26.207], [1.705, 24.329, 24.713], [3.4, 23.858, 30.395], [1.694, 26.366, 24.682], [3.404, 26.82, 30.395], [1.703, 25.347, 27.972], [3.404, 22.848, 27.129], [1.703, 27.844, 28.898], [3.402, 30.355, 26.247], [1.708, 29.334, 24.756], [3.4, 28.852, 30.402], [1.694, 31.369, 24.75], [3.405, 31.844, 30.398], [1.703, 30.352, 28.006], [3.404, 27.848, 27.13], [1.703, 32.859, 28.897], [3.4, 35.354, 26.208], [1.705, 34.344, 24.675], [3.401, 33.875, 30.395], [1.693, 36.381, 24.724], [3.404, 36.838, 30.392], [1.703, 35.356, 27.972], [3.404, 32.858, 27.128], [1.703, 37.858, 28.893], [3.402, 40.375, 26.223], [1.706, 39.33, 24.769], [3.4, 38.87, 30.395], [1.694, 41.365, 24.677], [3.404, 41.847, 30.386], [1.703, 40.367, 27.984], [3.404, 37.86, 27.128], [1.703, 42.866, 28.887], [3.4, 45.367, 26.226], [1.707, 44.377, 24.676], [3.4, 43.878, 30.39], [1.693, 46.411, 24.777], [3.404, 46.856, 30.394], [1.703, 45.366, 27.987], [3.404, 42.869, 27.114], [0.0, 21.459, 21.581], [0.0, 17.877, 21.584], [0.0, 14.296, 21.58], [0.0, 10.73, 21.568], [0.0, 7.152, 21.581], [0.0, 3.573, 21.582], [0.0, -0.003, 21.567], [1.702, 19.665, 20.602], [1.702, 16.091, 20.602], [1.702, 12.516, 20.59], [1.702, 8.938, 20.599], [1.702, 5.364, 20.595], [1.702, 1.79, 20.598], [1.702, 23.241, 20.592], [-0.0, 19.666, 18.41], [-0.0, 16.091, 18.41], [-0.0, 12.516, 18.404], [-0.0, 8.939, 18.407], [-0.001, 5.364, 18.407], [-0.0, 1.788, 18.407], [-0.0, 23.242, 18.404], [1.7, 21.453, 18.428], [1.7, 17.878, 18.43], [1.7, 14.304, 18.427], [1.7, 10.726, 18.426], [1.7, 7.152, 18.428], [1.7, 3.576, 18.428], [1.7, 0.001, 18.426], [0.0, 21.454, 16.234], [0.0, 17.878, 16.234], [0.0, 14.303, 16.234], [0.0, 10.727, 16.234], [0.0, 7.151, 16.234], [0.0, 3.576, 16.234], [0.0, 0.0, 16.234], [1.7, 19.666, 15.314], [1.7, 16.091, 15.314], [1.7, 12.515, 15.314], [1.7, 8.939, 15.314], [1.7, 5.364, 15.314], [1.7, 1.788, 15.314], [1.7, 23.242, 15.314], [0.0, 21.454, 13.282], [0.0, 17.878, 13.282], [0.0, 14.303, 13.282], [0.0, 10.727, 13.282], [0.0, 7.151, 13.282], [0.0, 3.576, 13.282], [0.0, 0.0, 13.282], [1.7, 19.666, 12.364], [1.7, 16.091, 12.364], [1.7, 12.515, 12.364], [1.7, 8.939, 12.364], [1.7, 5.364, 12.364], [1.7, 1.788, 12.364], [1.7, 23.242, 12.364], [0.0, 19.666, 10.176], [0.0, 16.091, 10.176], [0.0, 12.515, 10.176], [0.0, 8.939, 10.176], [0.0, 5.364, 10.176], [0.0, 1.788, 10.176], [0.0, 23.242, 10.176], [1.7, 21.454, 10.176], [1.7, 17.878, 10.176], [1.7, 14.303, 10.176], [1.7, 10.727, 10.176], [1.7, 7.151, 10.176], [1.7, 3.576, 10.176], [1.7, 0.0, 10.176], [0.0, 21.454, 7.991], [0.0, 17.878, 7.991], [0.0, 14.303, 7.991], [0.0, 10.727, 7.991], [0.0, 7.151, 7.991], [0.0, 3.576, 7.991], [0.0, 0.0, 7.991], [1.7, 19.666, 7.0], [1.7, 16.091, 7.0], [1.7, 12.515, 7.0], [1.7, 8.939, 7.0], [1.7, 5.364, 7.0], [1.7, 1.788, 7.0], [1.7, 23.242, 7.0]]}, "structure_after_dft": {"cell_A": [[3.401, 0.0, 0.0], [0.0, 25.03, 0.0], [0.0, 0.0, 37.402]], "symbols": ["Ti", "Ti", "S", "S", "S", "S", "S", "S", "Ti", "Ti", "S", "S", "S", "S", "S", "S", "Ti", "Ti", "S", "S", "S", "S", "S", "S", "Ti", "Ti", "S", "S", "S", "S", "S", "S", "Ti", "Ti", "S", "S", "S", "S", "S", "S", "S", "S", "S", "S", "S", "S", "S", "Zr", "Zr", "Zr", "Zr", "Zr", "Zr", "Zr", "Si", "Si", "Si", "Si", "Si", "Si", "Si", "Si", "Si", "Si", "Si", "Si", "Si", "Si", "Zr", "Zr", "Zr", "Zr", "Zr", "Zr", "Zr", "S", "S", "S", "S", "S", "S", "S", "S", "S", "S", "S", "S", "S", "S", "Zr", "Zr", "Zr", "Zr", "Zr", "Zr", "Zr", "Si", "Si", "Si", "Si", "Si", "Si", "Si", "Si", "Si", "Si", "Si", "Si", "Si", "Si", "Zr", "Zr", "Zr", "Zr", "Zr", "Zr", "Zr", "S", "S", "S", "S", "S", "S", "S"], "positions_A": [[1.703, 22.846, 28.791], [3.403, 25.359, 26.122], [1.701, 24.331, 24.635], [3.403, 23.863, 30.291], [1.704, 26.365, 24.578], [3.403, 26.824, 30.302], [1.702, 25.35, 27.891], [3.403, 22.849, 27.023], [1.702, 27.846, 28.804], [3.403, 30.351, 26.164], [1.701, 29.328, 24.68], [3.403, 28.86, 30.307], [1.704, 31.366, 24.669], [3.403, 31.848, 30.305], [1.702, 30.353, 27.928], [3.403, 27.847, 27.032], [1.702, 32.861, 28.802], [3.403, 35.34, 26.121], [1.701, 34.338, 24.572], [3.403, 33.884, 30.298], [1.704, 36.372, 24.641], [3.403, 36.845, 30.289], [1.702, 35.353, 27.889], [3.403, 32.856, 27.029], [1.702, 37.862, 28.788], [3.403, 40.374, 26.124], [1.701, 39.322, 24.684], [3.403, 38.881, 30.288], [1.704, 41.354, 24.558], [3.403, 41.85, 30.273], [1.702, 40.37, 27.889], [3.403, 37.856, 27.02], [1.703, 42.868, 28.773], [3.403, 45.36, 26.128], [1.701, 44.38, 24.567], [3.404, 43.885, 30.274], [1.704, 46.412, 24.689], [3.403, 46.857, 30.291], [1.702, 45.365, 27.893], [3.403, 42.867, 26.995], [0.0, 21.454, 21.616], [0.0, 17.878, 21.613], [0.0, 14.301, 21.614], [0.0, 10.728, 21.602], [0.0, 7.153, 21.618], [0.0, 3.574, 21.619], [0.0, -0.001, 21.6], [1.7, 19.663, 20.635], [1.7, 16.093, 20.636], [1.7, 12.515, 20.628], [1.7, 8.937, 20.635], [1.7, 5.364, 20.631], [1.7, 1.789, 20.635], [1.7, 23.241, 20.628], [0.0, 19.666, 18.442], [0.0, 16.091, 18.442], [0.0, 12.515, 18.439], [0.0, 8.938, 18.442], [0.0, 5.363, 18.441], [0.0, 1.788, 18.442], [0.0, 23.241, 18.44], [1.701, 21.453, 18.464], [1.701, 17.878, 18.462], [1.701, 14.304, 18.463], [1.701, 10.726, 18.462], [1.701, 7.151, 18.463], [1.701, 3.575, 18.463], [1.701, 0.0, 18.462], [0.0, 21.454, 16.254], [0.0, 17.878, 16.254], [0.0, 14.303, 16.254], [0.0, 10.727, 16.254], [0.0, 7.151, 16.254], [0.0, 3.576, 16.254], [0.0, 0.0, 16.254], [1.7, 19.666, 15.351], [1.7, 16.091, 15.351], [1.7, 12.515, 15.351], [1.7, 8.939, 15.351], [1.7, 5.364, 15.351], [1.7, 1.788, 15.351], [1.7, 23.242, 15.351], [0.0, 21.454, 13.345], [0.0, 17.878, 13.345], [0.0, 14.303, 13.345], [0.0, 10.727, 13.345], [0.0, 7.151, 13.345], [0.0, 3.576, 13.345], [0.0, 0.0, 13.345], [1.7, 19.666, 12.443], [1.7, 16.091, 12.443], [1.7, 12.515, 12.443], [1.7, 8.939, 12.443], [1.7, 5.364, 12.443], [1.7, 1.788, 12.443], [1.7, 23.242, 12.443], [0.0, 19.666, 10.243], [0.0, 16.091, 10.243], [0.0, 12.515, 10.243], [0.0, 8.939, 10.243], [0.0, 5.364, 10.243], [0.0, 1.788, 10.243], [0.0, 23.242, 10.243], [1.7, 21.454, 10.243], [1.7, 17.878, 10.243], [1.7, 14.303, 10.243], [1.7, 10.727, 10.243], [1.7, 7.151, 10.243], [1.7, 3.576, 10.243], [1.7, 0.0, 10.243], [0.0, 21.454, 8.065], [0.0, 17.878, 8.065], [0.0, 14.303, 8.065], [0.0, 10.727, 8.065], [0.0, 7.151, 8.065], [0.0, 3.576, 8.065], [0.0, 0.0, 8.065], [1.7, 19.666, 7.062], [1.7, 16.091, 7.062], [1.7, 12.515, 7.062], [1.7, 8.939, 7.062], [1.7, 5.364, 7.062], [1.7, 1.788, 7.062], [1.7, 23.242, 7.062]]}}], "notes_on_the_results": {"notes": ["in the slab's own method the sheet's conduction edge lies at −0.05 eV from the Fermi level, so with 0.1 eV of smearing electrons enter that band and hold the Fermi level there; the electron barrier uses HSE06's edge with its spin–orbit shift, which lies at +0.37 eV from that one"]}, "run_times": ["starting structure from the learned potential PET-MAD, 2 runs (72 to 124 atoms): 48 to 72 s each on 16 vCPUs (AMD EPYC).", "r²SCAN+rVV10 relaxation in our DFT code (72 atoms): 257 s on 16 vCPUs (AMD EPYC).", "r²SCAN+rVV10 single point in our DFT code, 2 runs (72 to 124 atoms): 82 to 149 s each on 60 vCPUs (AMD EPYC).", "r²SCAN+rVV10 single points on the whole and its two parts in our DFT code (72 atoms): 136 s on 16 vCPUs (AMD EPYC).", "r²SCAN+rVV10 relaxation in our DFT code (124 atoms): 816 s on 60 vCPUs (AMD EPYC).", "r²SCAN+rVV10 single points on the whole and its two parts in our DFT code (124 atoms): 215 s on 60 vCPUs (AMD EPYC)."]}